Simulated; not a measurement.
{"film": "Co", "face": "Co(0001)", "precursor": "Co(Me-amd)2", "co_reactants": ["SiH4"], "abbreviations": {"HMe-amd": "N,N'-dimethylacetamidine, C4H10N2", "Me-amd": "N,N'-dimethylacetamidinate, C4H9N2"}, "about": "A calculated cycle of thermal atomic layer deposition (ALD), in growth on one face of the film itself, so it says nothing of nucleation on another material. Its values are calculated, and use a measurement only where they say so. The precursor and the process may never have been tried, and volatility wasn't calculated. * marks an adsorbed species, (g) a gas and (s) a solid. Formulas show which atoms are joined, and no multiple bonds.", "caveat": "In rev-vdW-DF2's tests of this slab with Cl, CO and an adatom, a finer k-mesh than the energies' moved an energy of adsorption by up to 0.02 eV (1.2%), a wider cell (where the site was the same) by 0.01 eV (0.7%), and more held layers by 0.02 eV (0.9%), where the percentages are of those energies' mean size. r²SCAN+rVV10 makes the clean slab a stronger magnet than rev-vdW-DF2 does (1.80 μB an atom against 1.67), and can stand apart on it: counted from CH₄ and H₂, it puts a C atom 0.67 eV higher, against at most 0.13 on the pure metals without spin.", "series": ["Thermal ALD on Co(0001) with SiH4, in which the metal's precursor changes", "Thermal ALD on Co(0001) from Co(Me-amd)2, in which the co-reactant changes", "Thermal ALD from Co(Me-amd)2 and SiH4, in which the film or its face changes"], "conditions": "Co(Me-amd)2 at 10 Pa for 2 s, then SiH4 at 100 Pa for 10 s, each followed by 5 s in vacuum.", "method": {"slab": "The slab was cut from the crystal at rev-vdW-DF2's lattice (a = 2.478, c = 4.003 Å), and is 6.0 Å thick, with its lowest 50% of atoms held. It's a magnet in rev-vdW-DF2, with up to 1.7 μB on an atom, and the learned potentials that proposed its structures take no spin.", "dft": "Plane-wave PAW DFT in our DFT code. Each adsorbed fragment and each step was calculated alone on a slab about 11 to 14 Å wide. Learned potentials proposed poses and paths, and rev-vdW-DF2 gave the structures and the adsorbates' harmonic vibrations. r²SCAN+rVV10, optB88-vdW and RPBE are single points on those. optB88-vdW is close kin to rev-vdW-DF2, so their agreement shows little. RPBE has no dispersion, and can leave a molecule unbound on those structures, which acts as a false barrier to its landing, so its kinetics means little for bulky precursors.", "network": "The steps were listed by rule: the loss of each ligand, the scissions of small fragments, chosen transfers of H and of ligands, and the ways to volatile products. A step outside that list may be faster. A metal complex or silane that any of our cycles doses is taken only in the pose in which it lands, even where a step makes it on the face. Some have a form that is lower by 0.2 to about 2 eV, so such a step can be far too slow. A larger ligand breaks down only by the one or two routes that a rough search with the learned potential PET-MAD found easiest, and takes H in one order. That choice matters: for one Ru precursor, adding other cycles' carbon fragments cut the growth 7 to 600 times, and the precursor's own deposition thousands of times.", "rates": "Harmonic transition-state theory, on the adsorbates' own modes less a saddle's lowest, with those under 50 cm⁻¹ raised to that, and ideal gases with their full entropy. There's no tunnelling, and equivalent paths count once. Diffusion and a molecule's landing in its adsorbed state are assumed to have no barrier. An atom joins or leaves a solid, with no barrier, as a bare adatom. On a flat face a lone one usually lies well above the solid, so the last ligand may leave more easily at a real step or island. A metal atom can also do so with one of the face's O, as at a kink, and in a further run with one halogen. Either can give etching, which may or may not be real. Where DFT's layers of a compound film's own elements, or of Al or Zn, gather into islands, atoms also pass straight between those and the solids, which can speed etching as well as growth, though a step's values are a lone adatom's. Other atoms first have to leave theirs.", "simulation": "Our own mean-field rate equations, with 15 sites a nm² and nothing fitted to measurements, ran from the clean face for up to 100 cycles. Residues can go on building up for thousands, so even a growth that isn't marked as still changing may later fall, or stop. By-products never return, one with a metal, Si or B but no C or H leaves no faster than its vapour pressure in that functional allows (where it isn't also a reactant, and the calculated solids and 100 Pa of O2 can make it up; RPBE's is often many powers of ten above the others', and can give false etching), and the face keeps its structure. In a cycle, residues stay on top and block the face, and a solid that their chemical potentials favour is only noted. The precursor was also run by itself, on the steps that all its cycles on this face share, and once more with its metal's carbides, nitrides, oxides and phosphides free to grow and one atomic layer of the film within reach. Any carbon of its own can also become graphite, with no barrier, in a third such run, and in no other. In those three its own O, and its N except on a nitride, are crowded as its other fragments are. No other solid has a surface of its own, so the model can miss the growth of an oxide that ends a real window. The cycles ended sooner only where they repeated exactly, or were very slow to integrate. Any others are marked as still changing if their deposit varied by over 5% plus 0.005 atoms a nm² in the last 30, unless they swing. A swing's mean can depend on the time steps. Si or B that nothing takes up stays adsorbed, so its dose limits itself by assumption. Bare foreign adatoms that are under 1e-20 a site name no solid, unless the face also holds islands of them, or bare carbon chains.", "crowding": "A fragment's binding weakens as in DFT's layers of it, or of one with the same two or more atoms other than H, and steeply beyond the densest, which a small cell can make too sharp for a large ligand. Any other, and NH3, is raised by the layer's spreading pressure times its van der Waals footprint, and if it's volatile by at most its binding. Any attraction in DFT's layers is left out, unless single atoms gather into islands. A gas with a calculated vapour pressure counts as volatile above 1e-4 Pa, a sharp switch that can itself start or stop the growth. Only this cycle's own layers lend their curves, so another cycle on this face may crowd the same fragment differently. A molecule that may lie on top of the layer takes almost no room, so one that evaporates slowly can pile up past a layer. A metal complex's saddle is raised as its reactants are, and any other by the mean of its two sides. There are no hydrogen bonds between unlike species, so NH3 and H2O are hindered too much. In 5678 of our rev-vdW-DF2 calculations of a fragment or a saddle in a layer of another, made after this rule was chosen, the mean rise was 0.52 eV, and 0.80 eV by this rule, whose mean error was 0.50 eV (77% of the rises' mean size). 40% of those layers were of O, CO, Cl or F, and 75% on pure metals. A full layer can jam, since a step's products need their whole size in it, which can give a false lack of growth. Growth can be very sensitive to those sizes: making one residue 7% smaller cut one cycle's a hundredfold, and giving fragments that differ only in H their own sizes, in place of one, moved some onsets by over 200 K, in several functionals alike. The model also assumes that H crowds only H, that bare metal atoms crowd only each other, that a co-reactant's own O, N, halogen, Si, B, Al or Zn species crowd only each other (but for O beside a halide or oxide precursor), and that all the rest crowd each other. In DFT's layers those groups do crowd each other. The assumption stands in for a real layer's defects and for reactions on top of it, so the groups' amounts can add up to more than a real face holds. One further run has a single group. Where a layer was calculated in two cells, and its lone fragment binds more strongly in the wider one than in the narrower, that gain is left out, as is any smaller repulsion."}, "checks_against_measurements": ["This model missed our pass mark against published processes (70% of each outcome right, and temperatures within 50 K, better than guessing their median and 75% in order). So did an earlier version, whose cases guided its changes. It ran at its own doses, on flat faces, and is fitted to no case, but wasn't built blind to any. Growth counted, self-limited or not, at any temperature that the paper tried, unless one foreign solid stayed favoured. The figures are rev-vdW-DF2's. Its new cases are too few for a pass. Of 6 processes that grew the metal, it grew it in 3, but all of those are just old cases with one more dose. In 6 that grew an oxide or a nitride, it grew no metal, but nothing else either. For 7 precursors, its temperatures of decomposition were a mean 219 K from the published ones (42% of the absolute temperature; +162 K with its sign), or 120 K (23%; +40 K) if their carbon can become graphite, against 85 K for guessing their median. Many of the published ones are only upper bounds, and one is disputed. On the old cases, which are no test of the changes, it grew the metal in 19 of the 24 that did (RPBE in 4, and rev-vdW-DF2 in 2 if every adsorbate crowds every other), and wrongly in 3 of the 11 that didn't. It was off by 78 K (16%; +58 K) in 18 lowest reported temperatures of growth, against 47 K for guessing, and by 267 K (50%; +255 K) in 8 of decomposition, or 126 K (24%; +37 K) with graphite, against 86 K. Temperatures outside 50 to 650 °C count as those ends, and without graphite 9 of the 15 precursors didn't decompose below 650 °C. Most of the processes that grew the metal burn the ligands of Ru, Rh or Ir, and none confirms the model's growth from a chloride, or of a silicide or an aluminide.", "The model also missed our pass mark on published processes for Co, Cu, Ni, Pt, W and four nitrides, with no silicide or aluminide among them. They were listed beforehand, but the model was then changed after runs on closely related cycles, and a few weren't calculated. In rev-vdW-DF2 it grew the metal in 13 of 15 that did (7 if every adsorbate crowds every other, and 4 in RPBE), though two of those were only a Cu precursor's own decomposition. The count stayed at 13 until more of nitrogen's steps were added, which made it 14, but that came after these results had been seen, so the gain is no test. It grew the metal in just 2 of 12 more that had been set aside as poorer tests. It grew a conducting nitride in 2 of 10 that did, and only from 450 °C. Of 28 that gave an oxide, another nitride or nothing, it wrongly grew the conductor in 11 (4 with that crowding), and nothing in 14. With O₂ or O₃ as the only co-reactant, all 12 processes of Co, Cu, Ni and W really gave oxides, but it gave the metal in 7. It was off by a mean 122 K (23% of the absolute temperature; +89 K with its sign) in 11 lowest reported temperatures of growth, most of all on the nitrides, against 79 K for guessing their median. In 11 temperatures of decomposition, many only bounds and none on Cu or Ni, it was off by 264 K (51%; +264 K), or 135 K (26%; +84 K) with graphite, against 66 K. Those figures count as 650 °C the 2 that didn't grow below that, and the 7 that didn't decompose (1 with graphite).", "Against the tabulated enthalpies of 26 whole reactions of 12 precursors (halides, carbonyls and RuO₄), for each molecule of precursor, the mean absolute error was 1.57 eV (47% of the mean size) in rev-vdW-DF2, 1.59 (47%) in r²SCAN+rVV10, 1.94 (57%) in optB88-vdW and 1.76 (52%) in RPBE. Every one was too far uphill in every method, so the methods' spread doesn't show this error. VASP repeated three of them in all but RPBE, and was a further 0.05 to 0.36 eV uphill (2% to 13% of the error). In rev-vdW-DF2, 93 differences between them of over 0.3 eV (5.1 on average) were 15% off, and 95% had the right sign. So rev-vdW-DF2 missed our pass mark (0.5 eV and 15%). For 3 that burn two precursors' ligands, the mean absolute error was 5.53 eV (8.9% of the mean size) in rev-vdW-DF2, 4.46 (7.1%) in r²SCAN+rVV10, 5.67 (9.1%) in optB88-vdW and 4.88 (7.8%) in RPBE. So rev-vdW-DF2 missed our pass mark (the same).", "Against 15 barriers of small molecules on Ru, Rh, Ir and NiAl, derived from measurements (three are those of functionals that match molecular beams, one of them RPBE), the mean absolute error was 0.41 eV (46% of the mean size) in rev-vdW-DF2, 0.50 (55%) in r²SCAN+rVV10, 0.35 (39%) in optB88-vdW and 0.16 (18%) in RPBE. On average rev-vdW-DF2 put the 7 from the gas 0.56 eV (77%) too low, the 5 splittings on the surface 0.29 eV (31%) too low and the 3 recombinations 0.28 eV (22%) too high. In rev-vdW-DF2, 29 differences between them of over 0.2 eV (0.87 on average) were 58% off, and 86% had the right sign. So rev-vdW-DF2 missed our pass mark (0.2 eV and 25%, with differences under 50% off and 85% right in sign). RPBE met it. Trends between faces are barely tested. No measured case had a halogen, a precursor or a large ligand, or was on Mo or a silicide.", "Against 9 binding energies of H, O and small molecules on Ru, Rh and Ir, derived from measurements, the mean absolute error was 0.33 eV (29% of the mean size) in rev-vdW-DF2, 0.49 (43%) in r²SCAN+rVV10, 0.33 (29%) in optB88-vdW and 0.29 (25%) in RPBE. In rev-vdW-DF2, all of them were too strong. RPBE's error is mostly that of NH₃ and two alkanes, which it binds too weakly or not at all. In rev-vdW-DF2, 7 differences between them of over 0.2 eV (0.61 on average) were 25% off, and 100% had the right sign. So rev-vdW-DF2 missed our pass mark (0.2 eV and 25%, with differences under 50% off and 85% right in sign). Trends between faces are barely tested. No measured case had a halogen, a precursor or a large ligand, or was on Mo or a compound."], "this_network": {"fragments": 71, "steps": {"with a saddle": 96, "with no saddle on their lowest proposed path": 4, "with an estimated top": 5, "dropped, since a fragment of theirs falls apart by itself": 2, "left out for want of a value": 3}, "layers": 15, "left_out": ["cyclo[C(CH3)N(CH3)SiHN(CH3)]* → cyclo[C(CH3)N(CH3)SiN(CH3)]* + H*", "CH3NH2* → CH3* + NH2*", "SiH2N(C(CH3)(NCH3))(CH3)* → Me-amd* + SiH2*"]}, "how_steps_are_given": "Each functional's list is the reaction energy and the barrier (electronic, in eV), and log10 of the rate constant per second at 200, 300 and 400 °C. All are for the bare face, and count from reactants that lie apart, so crowding changes them. A rate is the constant times each reactant's coverage, and a landing's is for one site at its dose's pressure. The bonds and the prefactor are rev-vdW-DF2's, and the prefactor goes with the electronic barrier at 300 °C. The lists of fastest steps rank only scissions, chosen transfers and desorption, and not additions or most other reverse steps, which may be faster.", "cycle": {"simulation": "rev-vdW-DF2's at 400 °C", "outcome": "no growth of Co, with solid Si favoured", "route": "A closed route for one unit of film, which doesn't run at any useful rate. It's pieced together from the commonest steps in any of that simulation's cycles, with a preference for taking up a co-reactant and for ordinary by-products.", "net": {"reaction": "Co(Me-amd)2(g) + 5/4 SiH4(g) → Co(s) + 5/4 [CH3][N]1[SiH]2[N]([CH3])[C]12[CH3](g) + 3/2 CH2NH(g) + 3/2 CH4(g)", "electronic energy, and free energy at 200, 300 and 400 °C with each gas at 1 bar, in eV": {"rev-vdW-DF2": [-0.32, -1.68, -1.97, -2.27], "r²SCAN+rVV10": [-0.05, -1.4, -1.7, -1.99], "optB88-vdW": [-0.21, -1.56, -1.86, -2.15], "RPBE": [-0.69, -2.04, -2.34, -2.63]}, "agreement": "The functionals agree on the sign at 300 °C, where they differ by up to 0.64 eV, or 33% of its mean size.", "by_other_methods": {"about": "Enthalpy at 298 K, partly from measurement. The gases and the solid's free atoms are in each method, in Gaussians, with rev-vdW-DF2's vibrations. The atoms condense by their elements' measured enthalpies of sublimation (CRC Handbook, 2000), and a compound forms from its elements in rev-vdW-DF2. It has no spin–orbit coupling, whose lowering of a heavy atom would put deposition further downhill. No rate or simulation uses it. Against the tabulated enthalpies of 12 reductions of gaseous halides and oxides by H₂, the mean absolute error was 0.46 eV (20% of the mean size) in ωB97M-V, 0.55 (23%) in ωB97M(2) and 0.35 (15%) in CCSD(T). So ωB97M-V missed our pass mark (0.5 eV and 15%). On the 26 reactions by which the slabs' methods were checked, the mean absolute error was 0.72 eV (21% of the mean size) in ωB97M-V, 0.85 (25%) in ωB97M(2) and 0.32 (9.4%) in CCSD(T). On the 3 that burn ligands, the mean absolute error was 1.68 eV (2.7% of the mean size) in ωB97M-V, 1.68 (2.7%) in ωB97M(2) and 0.32 (2.1%) in CCSD(T) (on the 1 that gave a value). No scored case had Rh or Ir. The double hybrid ωB97M(2) can break down on Ni and Co complexes: it gives 4.0 eV for Ni(CO)4 → Ni + 4 CO, over twice CCSD(T)'s 1.9. No scored case had Co.", "enthalpy_at_25_°C_eV": {"ωB97M-V": -0.25, "ωB97M(2)": 0.04}}}, "doses": [{"dose": "Co(Me-amd)2", "sum": "Co(Me-amd)2(g) + 5/4 Si* → Co(s) + 5/4 [CH3][N]1[SiH]2[N]([CH3])[C]12[CH3](g) + 3/2 CH2NH(g) + 1/14 CH4(g) + 5/7 CHC*", "steps": [{"step": "Co(Me-amd)2(g) → Co(Me-amd)2*", "rev-vdW-DF2": [-3.46, 0.0, 3.7, 3.7, 3.7], "r²SCAN+rVV10": [-3.56, 0.0, 3.7, 3.7, 3.7], "optB88-vdW": [-3.42, 0.0, 3.7, 3.7, 3.7], "RPBE": [0.11, 0.11, -9.7, -9.4, -9.1]}, {"step": "Co(Me-amd)2* → Co(CH3NC(CH3)NCH2)(Me-amd)* + H*", "times": "3/4", "rev-vdW-DF2": [-0.06, 0.66, 7.4, 8.3, 9.0], "r²SCAN+rVV10": [0.13, 0.83, 5.5, 6.8, 7.7], "optB88-vdW": [0.06, 0.78, 6.1, 7.3, 8.1], "RPBE": [0.32, 1.0, 3.8, 5.4, 6.5], "bonds_at_the_saddle": "C–H 1.49 Å", "log10_prefactor": 14.2}, {"step": "Co(CH3NC(CH3)NCH2)(Me-amd)* → Co(Me-amd)* + CH3NC(CH3)NCH2*", "times": "3/4", "rev-vdW-DF2": [0.12, 0.94, 4.4, 6.2, 7.4], "r²SCAN+rVV10": [-0.26, 0.5, 9.1, 10.0, 10.7], "optB88-vdW": [0.0, 0.89, 4.9, 6.6, 7.7], "RPBE": [-0.83, 0.72, 6.8, 8.1, 9.1], "bonds_at_the_saddle": "Co–N 3.36 Å", "log10_prefactor": 14.4}, {"step": "Co(Me-amd)2* → Co(Me-amd)* + Me-amd*", "times": "1/4", "rev-vdW-DF2": [0.13, 1.0, 4.1, 5.9, 7.2], "r²SCAN+rVV10": [-0.25, 7.6, 8.8, 9.6], "optB88-vdW": [0.07, 0.94, 4.6, 6.4, 7.6], "RPBE": [-0.59, 0.7, 7.3, 8.5, 9.4], "bonds_at_the_saddle": "Co–N 2.70 Å", "log10_prefactor": 14.7}, {"step": "Co(Me-amd)* → Co* + Me-amd*", "rev-vdW-DF2": [0.01, 0.22, 10.8, 11.1, 11.4], "r²SCAN+rVV10": [-0.04, 0.31, 9.8, 10.4, 10.8], "optB88-vdW": [0.03, 0.2, 11.0, 11.3, 11.6], "RPBE": [0.01, 0.17, 11.2, 11.5, 11.7], "bonds_at_the_saddle": "Co–N 2.85 Å", "log10_prefactor": 13.1}, {"step": "CH3NC(CH3)NCH2* → CH3NC(CH3)NCH* + H*", "times": "3/4", "rev-vdW-DF2": [-0.24, 0.3, 11.1, 11.5, 11.8], "r²SCAN+rVV10": [-0.26, 0.26, 11.6, 11.9, 12.1], "optB88-vdW": [-0.15, 0.42, 9.9, 10.5, 10.9], "RPBE": [-0.13, 0.43, 9.8, 10.4, 10.8], "bonds_at_the_saddle": "C–H 1.58 Å", "log10_prefactor": 14.2}, {"step": "CH3NC(CH3)NCH* → CH3NC(CH3)NC* + H*", "times": "3/4", "rev-vdW-DF2": [-0.18, 1.0, 3.0, 4.6, 5.7], "r²SCAN+rVV10": [-0.09, 1.31, -0.3, 1.9, 3.4], "optB88-vdW": [-0.19, 1.11, 1.9, 3.7, 4.9], "RPBE": [-0.34, 1.42, -1.4, 0.9, 2.6], "bonds_at_the_saddle": "C–H 1.62 Å", "log10_prefactor": 13.4}, {"step": "CH3NC(CH3)NC* → CH2NC(CH3)NC* + H*", "times": "3/4", "rev-vdW-DF2": [0.01, 0.74, 5.8, 7.0, 7.8], "r²SCAN+rVV10": [-0.23, 0.78, 5.4, 6.6, 7.5], "optB88-vdW": [0.17, 0.86, 4.5, 5.9, 6.8], "RPBE": [0.43, 0.99, 3.1, 4.7, 5.8], "bonds_at_the_saddle": "C–H 1.54 Å", "log10_prefactor": 13.5}, {"step": "CH2NC(CH3)NC* → CHNC(CH3)NC* + H*", "times": "3/4", "rev-vdW-DF2": [-0.24, 0.38, 10.2, 10.7, 11.1], "r²SCAN+rVV10": [0.02, 0.54, 8.5, 9.3, 9.9], "optB88-vdW": [-0.21, 0.42, 9.7, 10.3, 10.8], "RPBE": [-0.25, 0.46, 9.3, 10.0, 10.5], "bonds_at_the_saddle": "C–H 1.59 Å", "log10_prefactor": 14.0}, {"step": "CHNC(CH3)NC* → CNC(CH3)NC* + H*", "times": "3/4", "rev-vdW-DF2": [-0.55, 0.23, 12.5, 12.8, 13.0], "r²SCAN+rVV10": [-0.6, 0.12, 13.0, 13.1, 13.1], "optB88-vdW": [-0.53, 0.27, 12.1, 12.4, 12.7], "RPBE": [-0.7, 0.07, 13.0, 13.1, 13.1], "bonds_at_the_saddle": "C–H 1.39 Å", "log10_prefactor": 14.8}, {"step": "CNC(CH3)NC* → CNC(CH2)NC* + H*", "times": "3/4", "rev-vdW-DF2": [0.61, 1.38, -1.5, 0.8, 2.4], "r²SCAN+rVV10": [0.6, 1.53, -3.1, -0.5, 1.3], "optB88-vdW": [0.64, 1.55, -3.3, -0.7, 1.1], "RPBE": [0.74, 2.1, -9.2, -5.5, -3.0], "bonds_at_the_saddle": "C–H 1.53 Å", "log10_prefactor": 13.0}, {"step": "CNC(CH2)NC* → CH2CNC* + CN*", "times": "3/4", "rev-vdW-DF2": [0.28, 1.16, 0.7, 2.7, 4.1], "r²SCAN+rVV10": [0.17, 1.3, -0.8, 1.5, 3.1], "optB88-vdW": [0.38, 1.28, -0.6, 1.7, 3.2], "RPBE": [0.86, 1.76, -5.8, -2.6, -0.4], "bonds_at_the_saddle": "N–C 1.98 Å", "log10_prefactor": 12.9}, {"step": "CH2CNC* → CH2C* + CN*", "times": "3/4", "rev-vdW-DF2": [-0.82, 0.32, 10.4, 11.0, 11.4], "r²SCAN+rVV10": [-1.02, 0.19, 11.8, 12.2, 12.4], "optB88-vdW": [-0.85, 0.3, 10.6, 11.2, 11.6], "RPBE": [-0.83, 0.27, 11.0, 11.5, 11.8], "bonds_at_the_saddle": "N–C 1.78 Å", "log10_prefactor": 13.9}, {"step": "CH2C* → CHC* + H*", "times": "3/4", "rev-vdW-DF2": [-0.21, 0.66, 7.3, 8.3, 8.9], "r²SCAN+rVV10": [-0.42, 0.54, 8.5, 9.3, 9.8], "optB88-vdW": [-0.1, 0.79, 5.9, 7.1, 8.0], "RPBE": [-0.03, 0.85, 5.3, 6.6, 7.5], "bonds_at_the_saddle": "C–H 1.37 Å", "log10_prefactor": 14.0}, {"step": "CHC* → C2* + H*", "times": "0.03571", "rev-vdW-DF2": [0.48, 1.22, 1.7, 3.8, 5.3], "r²SCAN+rVV10": [0.34, 1.28, 1.1, 3.3, 4.9], "optB88-vdW": [0.49, 1.25, 1.4, 3.5, 5.1], "RPBE": [0.53, 1.31, 0.8, 3.1, 4.7], "bonds_at_the_saddle": "C–H 1.69 Å", "log10_prefactor": 14.6}, {"step": "C2* → 2 C*", "times": "0.03571", "rev-vdW-DF2": [0.29, 1.45, -2.0, 0.7, 2.5], "r²SCAN+rVV10": [1.29, 2.15, -9.4, -5.5, -2.7], "optB88-vdW": [0.31, 1.49, -2.4, 0.3, 2.2], "RPBE": [0.58, 1.64, -4.0, -1.0, 1.1], "bonds_at_the_saddle": "C–C 1.90 Å", "log10_prefactor": 13.4}, {"step": "Co* → Co(s)", "reaction_energy_eV": {"rev-vdW-DF2": -1.03, "r²SCAN+rVV10": -0.95, "optB88-vdW": -0.98, "RPBE": -0.94}}, {"step": "CN* + H* → CNH*", "times": "3/2", "rev-vdW-DF2": [0.43, 1.17, 1.7, 3.8, 5.3], "r²SCAN+rVV10": [0.73, 1.26, 0.7, 3.0, 4.6], "optB88-vdW": [0.37, 1.17, 1.6, 3.8, 5.3], "RPBE": [0.18, 1.07, 2.8, 4.7, 6.1], "bonds_at_the_saddle": "N–H 1.36 Å", "log10_prefactor": 14.1}, {"step": "CNH* + H* → CHNH*", "times": "3/2", "rev-vdW-DF2": [-0.11, 0.7, 4.8, 6.1, 7.1], "r²SCAN+rVV10": [-0.29, 0.8, 3.7, 5.2, 6.3], "optB88-vdW": [-0.06, 0.73, 4.4, 5.8, 6.8], "RPBE": [0.1, 0.82, 3.5, 5.0, 6.1], "bonds_at_the_saddle": "C–H 1.51 Å", "log10_prefactor": 12.3}, {"step": "CHNH* + H* → CH2NH*", "times": "3/2", "rev-vdW-DF2": [0.31, 0.54, 7.0, 8.1, 8.8], "r²SCAN+rVV10": [0.37, 0.68, 5.6, 6.9, 7.8], "optB88-vdW": [0.26, 0.52, 7.2, 8.3, 9.0], "RPBE": [0.19, 0.48, 7.7, 8.6, 9.3], "bonds_at_the_saddle": "C–H 1.54 Å", "log10_prefactor": 12.8}, {"step": "CH2NH* → CH2NH(g)", "times": "3/2", "rev-vdW-DF2": [1.53, 1.53, 1.7, 4.4, 6.3], "r²SCAN+rVV10": [1.7, 1.7, -0.2, 2.9, 5.0], "optB88-vdW": [1.41, 1.41, 3.0, 5.5, 7.2], "RPBE": [0.56, 0.56, 12.0, 12.9, 13.1], "log10_prefactor": 17.9}, {"step": "Si* + H* → SiH*", "times": "5/4", "rev-vdW-DF2": [0.16, 6.2, 7.5, 8.4], "r²SCAN+rVV10": [0.1, 0.6, 7.0, 8.1, 8.9], "optB88-vdW": [0.11, 0.63, 6.7, 7.9, 8.7], "RPBE": [-0.01, 0.54, 7.7, 8.7, 9.4], "bonds_at_the_saddle": "Si–H 1.54 Å", "log10_prefactor": 13.4}, {"step": "SiH* + 2 H* → SiH3*, with no saddle by assumption", "times": "5/4", "note": "Many starts of SiH3* fell apart as they relaxed on the learned potential PET-MAD, so the simulation lets it split and rejoin with no saddle, beside any path that has one. DFT didn't test that.", "reaction_energy_eV": {"rev-vdW-DF2": 0.42, "r²SCAN+rVV10": 0.36, "optB88-vdW": 0.41, "RPBE": 0.39}}, {"step": "Me-amd* + SiH3* → [CH3][N]1[SiH]2[N]([CH3])[C]12[CH3]* + 2 H*", "times": "5/4", "note": "Its top isn't a converged saddle, but is held where a learned potential's was. No minimum was found for SiH3N(C(CH3)(NCH3))(CH3)*, whose pieces stand for it.", "rev-vdW-DF2": [-0.62, 2.48, -12.5, -7.8, -4.4], "r²SCAN+rVV10": [-0.64, 2.6, -13.8, -8.8, -5.3], "optB88-vdW": [-0.58, 2.2, -9.5, -5.3, -2.3], "RPBE": [-1.27, 1.22, 0.9, 3.3, 5.0], "log10_prefactor": 14.0}, {"step": "[CH3][N]1[SiH]2[N]([CH3])[C]12[CH3]* → [CH3][N]1[SiH]2[N]([CH3])[C]12[CH3](g)", "times": "5/4", "rev-vdW-DF2": [3.42, 3.42, -18.1, -11.9, -7.6], "r²SCAN+rVV10": [3.7, 3.7, -21.2, -14.5, -9.8], "optB88-vdW": [3.33, 3.33, -17.3, -11.2, -7.0], "RPBE": [2.28, 2.28, -6.0, -2.0, 0.9], "log10_prefactor": 18.1}, {"step": "C* + H* → CH*", "times": "1/14", "rev-vdW-DF2": [-0.28, 0.75, 5.6, 7.0, 8.0], "r²SCAN+rVV10": [-0.4, 0.82, 4.9, 6.4, 7.5], "optB88-vdW": [-0.33, 0.76, 5.5, 7.0, 8.0], "RPBE": [-0.44, 0.75, 5.6, 7.0, 8.0], "bonds_at_the_saddle": "C–H 1.66 Å", "log10_prefactor": 13.7}, {"step": "CH* + H* → CH2*", "times": "1/14", "rev-vdW-DF2": [0.38, 0.57, 7.3, 8.4, 9.1], "r²SCAN+rVV10": [0.24, 0.61, 6.9, 8.0, 8.8], "optB88-vdW": [0.37, 0.59, 7.1, 8.2, 9.0], "RPBE": [0.31, 0.56, 7.4, 8.4, 9.2], "bonds_at_the_saddle": "C–H 1.58 Å", "log10_prefactor": 13.4}, {"step": "CH2* + H* → CH3*", "times": "1/14", "rev-vdW-DF2": [-0.1, 0.55, 7.5, 8.6, 9.4], "r²SCAN+rVV10": [-0.29, 0.56, 7.5, 8.6, 9.3], "optB88-vdW": [-0.14, 0.55, 7.5, 8.6, 9.4], "RPBE": [-0.22, 0.55, 7.6, 8.7, 9.4], "bonds_at_the_saddle": "C–H 1.71 Å", "log10_prefactor": 13.5}, {"step": "CH3* + H* → CH4*", "times": "1/14", "rev-vdW-DF2": [0.22, 1.1, 2.5, 4.6, 6.1], "r²SCAN+rVV10": [0.35, 1.29, 0.4, 2.9, 4.7], "optB88-vdW": [0.06, 1.04, 3.2, 5.2, 6.6], "RPBE": [-0.34, 0.93, 4.4, 6.2, 7.5], "bonds_at_the_saddle": "C–H 1.57 Å", "log10_prefactor": 14.3}, {"step": "CH4* → CH4(g)", "times": "1/14", "rev-vdW-DF2": [0.13, 0.13, 11.5, 11.5, 11.5], "r²SCAN+rVV10": [0.16, 0.16, 11.1, 11.2, 11.2], "optB88-vdW": [0.17, 0.17, 11.0, 11.1, 11.2], "RPBE": [-0.06, 0.0, 13.0, 13.1, 12.9], "log10_prefactor": 12.6}]}, {"dose": "SiH4", "sum": "5/4 SiH4(g) + 5/7 CHC* → 10/7 CH4(g) + 5/4 Si*", "steps": [{"step": "SiH4(g) → SiH4*", "times": "5/4", "rev-vdW-DF2": [-1.9, 0.0, 5.2, 5.1, 5.1], "r²SCAN+rVV10": [-2.02, 0.0, 5.2, 5.1, 5.1], "optB88-vdW": [-1.65, 0.0, 5.2, 5.1, 5.1], "RPBE": [-1.03, 0.0, 5.2, 5.1, 5.1]}, {"step": "CHC* → C2* + H*", "times": "5/7", "values": "as above"}, {"step": "C2* → 2 C*", "times": "5/7", "values": "as above"}, {"step": "SiH4* → SiH* + 3 H*, with no saddle by assumption", "times": "5/4", "note": "Many starts of SiH4* fell apart as they relaxed on the learned potential PET-MAD, so the simulation lets it split and rejoin with no saddle, beside any path that has one. DFT didn't test that.", "reaction_energy_eV": {"rev-vdW-DF2": -0.74, "r²SCAN+rVV10": -0.64, "optB88-vdW": -0.73, "RPBE": -0.69}}, {"step": "SiH* → Si* + H*", "times": "5/4", "rev-vdW-DF2": [-0.16, 7.9, 8.8, 9.5], "r²SCAN+rVV10": [-0.1, 0.5, 8.0, 8.9, 9.6], "optB88-vdW": [-0.11, 7.9, 8.8, 9.5], "RPBE": [0.01, 0.55, 7.5, 8.5, 9.2], "bonds_at_the_saddle": "Si–H 1.54 Å", "log10_prefactor": 13.3}, {"step": "C* + H* → CH*", "times": "10/7", "values": "as above"}, {"step": "CH* + H* → CH2*", "times": "10/7", "values": "as above"}, {"step": "CH2* + H* → CH3*", "times": "10/7", "values": "as above"}, {"step": "CH3* + H* → CH4*", "times": "10/7", "values": "as above"}, {"step": "CH4* → CH4(g)", "times": "10/7", "values": "as above"}]}]}, "competing_reactions": {"fastest_steps_of_each_reactant_and_ligand": {"Co(Me-amd)2*": [{"step": "Co(Me-amd)2* → Co(CH3NC(CH3)NCH2)(Me-amd)* + H*", "values": "as above"}, {"step": "Co(Me-amd)2* → Co(Me-amd)* + Me-amd*", "values": "as above"}, {"step": "Co(Me-amd)2* + H* → Co(Me-amd)* + HMe-amd*", "rev-vdW-DF2": [0.54, 1.95, -5.2, -1.6, 0.9], "r²SCAN+rVV10": [0.25, 1.79, -3.4, -0.2, 2.1], "optB88-vdW": [0.5, 1.93, -4.9, -1.4, 1.1], "RPBE": [-0.04, 1.48, -0.2, 2.5, 4.4], "bonds_at_the_saddle": "Co–N 3.67 Å, N–H 1.38 Å", "log10_prefactor": 15.6}, {"step": "Co(Me-amd)2* → Co(Me-amd)2(g)", "rev-vdW-DF2": [3.46, 3.46, -11.6, -5.3, -0.8], "r²SCAN+rVV10": [3.56, 3.56, -12.6, -6.1, -1.6], "optB88-vdW": [3.42, 3.42, -11.2, -4.9, -0.5], "RPBE": [-0.11, 0.0, 13.0, 13.1, 13.1], "log10_prefactor": 25.2}], "SiH4*": [{"step": "SiH4* → SiH* + 3 H*, with no saddle by assumption", "values": "as above"}, {"step": "SiH4* → SiH4(g)", "rev-vdW-DF2": [1.9, 1.9, -5.7, -2.1, 0.3], "r²SCAN+rVV10": [2.02, 2.02, -7.0, -3.2, -0.6], "optB88-vdW": [1.65, 1.65, -3.0, 0.1, 2.2], "RPBE": [1.03, 1.03, 3.6, 5.5, 6.8], "log10_prefactor": 14.5}], "Me-amd*": [{"step": "Me-amd* → CH3NC(CH3)NCH2* + H*", "rev-vdW-DF2": [-0.08, 0.61, 8.0, 8.9, 9.5], "r²SCAN+rVV10": [0.13, 0.75, 6.4, 7.6, 8.4], "optB88-vdW": [-0.01, 0.71, 6.9, 8.0, 8.8], "RPBE": [0.08, 0.76, 6.4, 7.5, 8.4], "bonds_at_the_saddle": "C–H 1.53 Å", "log10_prefactor": 14.2}]}, "the_precursor_alone": {"about": "One dose and purge of the precursor on the clean face at 400 °C, in rev-vdW-DF2's simulation.", "gases_given_off_less_taken_up_per_nm2": {"H2(g)": 25, "HCN(g)": 14, "Co(Me-amd)2(g)": -3.5}, "left_on_each_nm2": {"C*": 14, "C2*": 0.052}, "one_of_its_routes": "Co(Me-amd)2(g) → Co(s) + 4 HCN(g) + 7 H2(g) + 4 C*", "steps": [{"step": "Co(Me-amd)2(g) → Co(Me-amd)2*", "values": "as above"}, {"step": "Co(Me-amd)2* → Co(CH3NC(CH3)NCH2)(Me-amd)* + H*", "values": "as above"}, {"step": "Co(CH3NC(CH3)NCH2)(Me-amd)* → Co(Me-amd)* + CH3NC(CH3)NCH2*", "values": "as above"}, {"step": "Co(Me-amd)* → Co* + Me-amd*", "values": "as above"}, {"step": "Me-amd* → CH3NC(CH3)NCH2* + H*", "values": "as above"}, {"step": "CH3NC(CH3)NCH2* → CH3NC(CH3)NCH* + H*", "times": "2", "values": "as above"}, {"step": "CH3NC(CH3)NCH* → CH3NC(CH3)NC* + H*", "times": "2", "values": "as above"}, {"step": "CH3NC(CH3)NC* → CH2NC(CH3)NC* + H*", "times": "2", "values": "as above"}, {"step": "CH2NC(CH3)NC* → CHNC(CH3)NC* + H*", "times": "2", "values": "as above"}, {"step": "CHNC(CH3)NC* → CNC(CH3)NC* + H*", "times": "2", "values": "as above"}, {"step": "CNC(CH3)NC* → CNC(CH2)NC* + H*", "times": "2", "values": "as above"}, {"step": "CNC(CH2)NC* → CH2CNC* + CN*", "times": "2", "values": "as above"}, {"step": "CH2CNC* → CH2C* + CN*", "times": "2", "values": "as above"}, {"step": "CH2C* → CHC* + H*", "times": "2", "values": "as above"}, {"step": "CHC* → CH* + C*", "times": "2", "rev-vdW-DF2": [0.49, 1.36, -1.0, 1.4, 3.2], "r²SCAN+rVV10": [1.23, 1.84, -6.2, -2.9, -0.5], "optB88-vdW": [0.47, 1.36, -1.1, 1.3, 3.1], "RPBE": [0.66, 1.48, -2.4, 0.3, 2.2], "bonds_at_the_saddle": "C–C 1.91 Å", "log10_prefactor": 13.3}, {"step": "CH* → C* + H*", "times": "2", "rev-vdW-DF2": [0.28, 1.03, 3.3, 5.1, 6.3], "r²SCAN+rVV10": [0.4, 1.22, 1.3, 3.4, 4.9], "optB88-vdW": [0.33, 1.09, 2.7, 4.5, 5.9], "RPBE": [0.44, 1.2, 1.6, 3.6, 5.1], "bonds_at_the_saddle": "C–H 1.66 Å", "log10_prefactor": 14.2}, {"step": "CN* + H* → HCN*", "times": "4", "rev-vdW-DF2": [-0.03, 0.89, 4.2, 5.9, 7.0], "r²SCAN+rVV10": [0.04, 1.07, 2.4, 4.3, 5.7], "optB88-vdW": [-0.03, 0.91, 4.0, 5.7, 6.9], "RPBE": [-0.04, 0.91, 4.0, 5.7, 6.9], "bonds_at_the_saddle": "C–H 1.60 Å", "log10_prefactor": 13.7}, {"step": "HCN* → HCN(g)", "times": "4", "rev-vdW-DF2": [1.91, 1.91, -3.1, 0.4, 2.8], "r²SCAN+rVV10": [2.08, 2.08, -4.9, -1.1, 1.5], "optB88-vdW": [1.76, 1.76, -1.4, 1.7, 3.9], "RPBE": [1.01, 1.01, 6.5, 8.3, 9.5], "log10_prefactor": 17.2}, {"step": "2 H* → H2*, with no saddle by assumption", "times": "7", "note": "Many starts of H2* fell apart as they relaxed on the learned potential PET-MAD, so the simulation lets it split and rejoin with no saddle, beside any path that has one. DFT didn't test that.", "reaction_energy_eV": {"rev-vdW-DF2": 0.81, "r²SCAN+rVV10": 0.94, "optB88-vdW": 0.78, "RPBE": 0.78}}, {"step": "H2* → H2(g)", "times": "7", "rev-vdW-DF2": [0.29, 0.29, 11.6, 12.0, 12.3], "r²SCAN+rVV10": [0.34, 0.34, 11.0, 11.6, 11.9], "optB88-vdW": [0.22, 0.22, 12.4, 12.7, 12.9], "RPBE": [0.02, 0.02, 13.0, 13.1, 13.1], "log10_prefactor": 14.6}, {"step": "Co* → Co(s)", "values": "as above"}]}, "by_thermodynamics": {"about": "Each reactant's most favourable overall reaction by itself or with the film, whatever its rate, among the calculated solids and this network's gases, by rev-vdW-DF2's free energy at 300 °C.", "Co(Me-amd)2": {"reaction": "Co(Me-amd)2(g) → Co(s) + 7/2 C(s) + 2 N2(g) + 9/2 CH4(g)", "electronic energy, and free energy at 200, 300 and 400 °C with each gas at 1 bar, in eV": {"rev-vdW-DF2": [-3.82, -7.5, -8.17, -8.82], "r²SCAN+rVV10": [-3.8, -7.48, -8.15, -8.8], "optB88-vdW": [-3.9, -7.58, -8.25, -8.9], "RPBE": [-4.54, -8.22, -8.89, -9.55]}, "agreement": "The functionals agree on the sign at 300 °C, where they differ by up to 0.74 eV, or 9% of its mean size."}, "SiH4": {"reaction": "2 Co(s) + SiH4(g) → Co2Si(s) + 2 H2(g)", "electronic energy, and free energy at 200, 300 and 400 °C with each gas at 1 bar, in eV": {"rev-vdW-DF2": [-1.54, -2.03, -2.12, -2.22], "r²SCAN+rVV10": [-1.23, -1.73, -1.82, -1.91], "optB88-vdW": [-1.3, -1.8, -1.89, -1.98], "RPBE": [-1.2, -1.69, -1.78, -1.87]}, "agreement": "The functionals agree on the sign at 300 °C, where they differ by up to 0.34 eV, or 18% of its mean size."}}, "decomposition_in_the_gas": {"method": "Single points in Gaussian bases in our DFT code, on PBE0-D3(BJ) structures, for the single steps that a search with the learned potential OrbMol-v2 found likeliest. Saddles have transition-state theory's rates, and bonds that break without one a ceiling, from rejoining at every collision. The rates are for 10 Pa of the vapour in 100 Pa of N2, and are forward ones alone, so less is lost where the products rejoin. Surfaces, chains and routes of several steps aren't counted, and can be far faster. Against 5 measured rates of silanes' and aluminium alkyls' eliminations at high pressure, the rates were off by a mean factor of 18.1 in ωB97M-V, 19.8 in PBE0-D3(BJ) and 86.0 in r²SCAN-D4. As free-energy barriers, in ωB97M-V, 8 differences between them of over 0.2 eV (0.68 on average) were 29% off, and 100% had the right sign. So ωB97M-V missed our pass mark (tenfold, with differences under 50% off and 85% right in sign). No transition metal's rate was checked, nor the slowing at low pressure. These rates aren't in the simulation.", "Co(Me-amd)2": {"fastest_at_400_°C": "Co(Me-amd)2 → CoH(Me-amd) + CH3NC(CH3)NCH2", "log10 of a ceiling on the calculated channels' forward rate per second at 200, 300 and 400 °C": {"ωB97M-V": [-8.4, -3.3, 0.2], "PBE0-D3(BJ)": [-9.8, -4.4, -0.7], "r²SCAN-D4": [-8.3, -3.6, -0.1], "ωB97M(2)": [-9.2, -4.0, -0.3]}}, "SiH4": {"fastest_at_400_°C": "SiH4 → SiH2 + H2", "doubts": ["This molecule is one of the check's. At 837 °C and high pressure, ωB97M-V's rate for single molecules is 7.4 times too slow."], "log10 of the calculated channels' forward rate per second at 200, 300 and 400 °C": {"ωB97M-V": [-13.9, -9.4, -6.3], "PBE0-D3(BJ)": [-14.8, -10.2, -6.9], "r²SCAN-D4": [-15.2, -10.5, -7.2], "ωB97M(2)": [-14.9, -10.2, -7.0], "CCSD(T)": [-14.4, -9.8, -6.7]}}}}, "simulated_growth": {"about": "Simulated every 25 °C. Growth is the metal's atoms a nm² in the last cycle, and counts from 0.15. It's unlimited, as in chemical vapour deposition, if it's over 30 or if a dose of the precursor by itself still deposits over a quarter as much after 200 to 1,900 s of it, on the shared steps, which lack any traps or routes that this cycle's add. That deposit may then still be changing, by tenfold or more. What one reactant deposits otherwise is named at about that share, and etching is a net loss of the metal. Such rates assume an endless supply of gas. Self-limited growth needn't be saturated, since the cycle may clear the residues that stop a reactant by itself. A window is where growth is self-limited, the metal's share of the deposit is within 9 at.% of the film's, the precursor doesn't go on depositing with its residues, and no foreign solid is named. One is named only if it's favoured at the end of every dose (in unlimited growth, of the precursor's), among the elements and the incomplete set of compounds, nearly all binary, that were calculated. The face also has to hold over one atom a nm² of each of its foreign elements, even if only in whole ligands, so a solid may be favoured within a window too. Of several, the one that gains most for each of its atoms is named, though another may be more stable. All four functionals put every checked deposition from a halide, a carbonyl or RuO4 too far uphill, by about half of its enthalpy's mean size, so a lack of growth, or etching, may be false even where they agree.", "doubt": "The precursor's carbon has no sink in the model's main runs, so any that stays shuts the face, and limits the growth by assumption. A lack of deposition by the precursor alone, or a window's upper end, is therefore no sign that it's stable. In the other limit, if its carbon can also become graphite with no barrier, which may be too easy, the precursor alone first goes on depositing at 250 °C in rev-vdW-DF2. Only bare C atoms and chains become graphite, so any other fragments can jam the face, and delay that by over 100 K. Each functional takes free Co(Me-amd)2 at its own lowest spin, with 1 unpaired electron in rev-vdW-DF2, but 3 in r²SCAN+rVV10. On the face they all began from rev-vdW-DF2's spin, so one that favours another may bind it too weakly, by up to several tenths of an eV. Near or below the simulated amounts of C*, DFT's layers rebuild the face or react, so their saturation is unsure, and a real face may go on reacting.", "rev-vdW-DF2": {"outcomes": {"50 to 650 °C": "no growth of Co, with solid Si favoured"}, "°C": [100, 150, 200, 250, 300, 350, 400], "Co in a cycle": [0, 0, 0.0076, 0, 0, 0, 0], "Co from the precursor alone, with no sink for its carbon": [0, 0, 0, 0, 0, 0, 0], "Co from the precursor alone, if its residues can form solids, and its carbon graphite, with no barrier": [0, 0, 0, 0.4, 1.8, 12, 78], "C left in broken ligands by its first dose": [12, 12, 12, 11, 9.8, 14, 14], "at_400_°C_where_the_cycles_give_no_growth": {"left_on_each_nm2": {"Si*": 19, "C*": 14}, "most_limiting_step": "The face is still slowly filling with C, of which the doses remove less than they bring."}}, "r²SCAN+rVV10": {"outcomes": {"50 to 650 °C": "no growth of Co, with solid Si favoured"}, "°C": [100, 150, 200, 250, 300, 350, 400], "Co in a cycle": [0.0054, 0, 0, 0, 0, 0, 0], "Co from the precursor alone, with no sink for its carbon": [0.0061, 0, 0, 0, 0, 0, 0], "Co from the precursor alone, if its residues can form solids, and its carbon graphite, with no barrier": [0.0061, 0, 0, 0.0067, 0.32, 2.2, 9.3], "C left in broken ligands by its first dose": [12, 12, 12, 12, 12, 8.2, 9.5], "at_400_°C_where_the_cycles_give_no_growth": {"left_on_each_nm2": {"Si*": 19, "C2*": 4.5, "C*": 0.78}, "most_limiting_step": "The face is still slowly filling with C, of which the doses remove less than they bring."}}, "optB88-vdW": {"outcomes": {"50 to 650 °C": "no growth of Co, with solid Si favoured"}, "°C": [100, 150, 200, 250, 300, 350, 400], "Co in a cycle": [0, 0, 0, 0, 0, 0, 0], "Co from the precursor alone, with no sink for its carbon": [0, 0, 0, 0.02, 0, 0, 0], "Co from the precursor alone, if its residues can form solids, and its carbon graphite, with no barrier": [0, 0, 0, 0.052, 0.79, 2.6, 14], "C left in broken ligands by its first dose": [12, 12, 12, 12, 10, 11, 14], "at_400_°C_where_the_cycles_give_no_growth": {"left_on_each_nm2": {"Si*": 19, "C*": 14, "C2*": 0.1}, "most_limiting_step": "The face is still slowly filling with C, of which the doses remove less than they bring."}}, "RPBE": {"outcomes": {"50 to 650 °C": "no growth of Co, with solid Si favoured"}, "°C": [100, 150, 200, 250, 300, 350, 400], "Co in a cycle": [0, 0, 0, 0, 0, 0, 0], "Co from the precursor alone, with no sink for its carbon": [0, 0, 0, 0, 0, 0, 0], "Co from the precursor alone, if its residues can form solids, and its carbon graphite, with no barrier": [0, 0, 0, 0, 0, 0, 0], "C left in broken ligands by its first dose": [0, 0, 0, 0, 0, 0, 0], "at_400_°C_where_the_cycles_give_no_growth": {"left_on_each_nm2": {"Si*": 19}}}, "rev-vdW-DF2, if every adsorbate crowds every other": {"50 to 75 °C": "no growth of Co, with solid CoSi favoured", "100 to 175 °C": "no growth of Co, with solid Si3N4 favoured", "200 to 275 °C": "no growth of Co, with solid C favoured", "300 to 650 °C": "no growth of Co, with solid CoSi favoured"}}, "one_simulated_cycle": {"about": "Cycle 100 of rev-vdW-DF2's simulation at 400 °C, on each nm². Only the largest amounts are given.", "doses": [{"dose": "Co(Me-amd)2", "gases_given_off_less_taken_up": {}, "left_after_its_purge": {"Si*": 19, "C*": 14}}, {"dose": "SiH4", "gases_given_off_less_taken_up": {}, "left_after_its_purge": {"Si*": 19, "C*": 14}}]}, "simulated_window_up_to_400_°C": {"rev-vdW-DF2": "none", "r²SCAN+rVV10": "none", "optB88-vdW": "none", "RPBE": "none", "agreement": "No functional has one.", "rev-vdW-DF2, if every adsorbate crowds every other": "none", "rev-vdW-DF2, if the steps whose tops weren't found have no barrier": "none"}}